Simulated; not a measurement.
{"formula": "Ir2S3", "space_group": "R-3c", "property": "relaxed structure and formation energy", "method": {"name": "r²SCAN", "program": "dft", "known_error": "On compounds other than oxides and halides in our tests, it missed measured formation enthalpies by 0.06 eV per atom and volumes by 1.6% on average. Its competing phases and elements may have used any of our builds. Put on one zero, their energies agreed within 0.13 meV per atom in nine of ten, but about one magnetic run in fifty ended in another state."}, "notes": ["A learned potential took the relaxation's first steps, and DFT finished it. No distortion of lower symmetry was looked for, except any that an order of spins or orbitals brings, so the crystal may be unstable against one.", "The values with spin–orbit coupling rest on a further run, with no atom moved. All the others leave it out.", "The hull is built from a list of measured and predicted phases of these elements, in the same method. Most of those were relaxed by a learned potential and then loosely by DFT, which in a few left the potential's cell as it was.", "In our tests the cohesive energies of 22 transition metals missed by 0.4 eV per atom on average, and a compound carries its elements' errors in proportion.", "The formation energy is relative to fcc Ir and orthorhombic S₈.", "The relaxed crystal is itself among the listed phases, one from the Materials Project.", "The gap in r²SCAN is typically 20 to 30% too narrow, by our tests."], "values": {"formation_energy_eV_per_atom": -0.506, "energy_above_hull_meV_per_atom": 0, "cohesive_energy_eV_per_atom": 5.13, "band_gap_eV": 1.35, "gap_is_direct": false, "least_direct_gap_eV": 1.45, "density_g_per_cm3": 9.74, "volume_Å3_per_atom": 16.39, "magnetic_order": "none", "formation_energy_with_spin_orbit_eV_per_atom": -0.503, "band_gap_with_spin_orbit_eV": 1.26, "least_direct_gap_with_spin_orbit_eV": 1.4, "dimensions_of_bonding": 3, "is_polar": false, "nearest_neighbours_Å": {"Ir–S": 2.35}, "neighbours": {"Ir": "6 S (3 at 2.35 and 3 at 2.40 Å) [IrS₆ octahedron, angles 80 to 102°]", "S": "4 Ir (2 at 2.35 and 2 at 2.40 Å)"}, "shortest_distances_of_other_pairs_Å": {"Ir–Ir": 3.21}, "lowest_mixture_of_other_formulas": [{"formula": "Ir3S4", "space_group": "C2/m", "share_of_atoms": 0.7, "formation_energy_eV_per_atom": -0.472, "structure_is_by_analogy": true}, {"formula": "IrS2", "space_group": "Pnma", "share_of_atoms": 0.3, "formation_energy_eV_per_atom": -0.52, "structure_is_from": "the Materials Project"}], "energy_above_that_mixture_meV_per_atom": -19}, "measured": ["Measured on Ir2S3 (Pbcn): cohesive energy 5.06 eV per atom.", "Measured on Ir2S3 (Pbcn): density 10.2 g/cm³.", "Measured on Ir2S3 (orthorhombic, Pbcn): density 10.2 g/cm³ (298 K).", "Measured on Ir2S3 (Pbcn): formation enthalpy -234 kJ/mol, or -0.485 eV/atom.", "Measured on Ir2S3 (Pbcn): formation enthalpy -234 kJ/mol.", "Measured on Ir2S3 (Pbcn): formation enthalpy -240 kJ/mol (298 K, thermochemical tables)."], "structure": {"cell": {"a": 5.999, "c": 15.771}, "sites": [["Ir", "12c", 0, 0, 0.1483], ["S", "18e", 0.2969, 0, 0.25]], "relaxed_in": "r²SCAN", "before_relaxation": {"source": "a calculated one from the Materials Project", "space_group": "R-3c", "cell": {"a": 6.012, "c": 15.782}, "sites": [["Ir", "12c", 0, 0, 0.1482], ["S", "18e", 0.2966, 0, 0.25]]}}, "notes_on_the_results": {"notes": ["Through its 6 S, Ir shares a face with 1 Ir, edges with 3 Ir, and corners with 9 Ir (Ir–S–Ir 118 to 133°).", "Another structure of this formula, one from the Materials Project in space group Pbcn, lies 1 meV per atom above the crystal, which counts as a tie, and its volume is about 4% smaller.", "No moments survive from a start with parallel spins.", "The band gap is indirect, from a point near k = (0.21, 0.12, 0.88) to a point near k = (0.14, 0.43, 1). The least direct gap lies at a point near k = (0.17, 0.22, 0.93). Here k is in the reciprocal axes of the conventional cell."]}, "run_times": {"relaxation_and_ground_state": ["The learned potential PET-MAD, first guess at the structure, which DFT may not use (10 atoms): 12 s on 4 vCPUs (AMD EPYC).", "r²SCAN single point, 3 runs (10 atoms): from 4 s (50 k-points) to 11 s (320 k-points) on 4 vCPUs (AMD EPYC), summing to 25 s.", "r²SCAN relaxation (10 atoms, 4×4×4 k-mesh, 5 steps): 11 s on 4 vCPUs (AMD EPYC).", "r²SCAN single point with band energies, 4 runs (10 atoms, 4×4×4 k-mesh): from 6 s (bands at 15 k-points) to 12 s (bands at 63 k-points) on 4 vCPUs (AMD EPYC), summing to 37 s.", "r²SCAN+SOC single point with band energies (10 atoms, 50 k-points, bands at 12 k-points): 10 s on 4 vCPUs (AMD EPYC).", "Together these used 6.3 vCPU-minutes."]}}